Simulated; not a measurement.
{"formula": "TlHfSe2F", "space_group": "P2_1/m", "property": "band gap", "method": {"name": "HSE06, without phonons or spin–orbit coupling, but for the values that name the coupling", "program": "dft", "known_error": "In our tests on 150 semiconductors to which it gave 1 to 4 eV, HSE06 missed the measured gap by 0.3 eV on average, and was up to about 1 eV too narrow in ionic ones."}, "notes": ["HSE06's band edges were sought on its k-mesh, at points where the ground state's bands lie at or near their edges, and where its own levels pointed to a narrower gap. So a place that symmetry doesn't fix is usually taken from those bands, and is only rough.", "The change that spin–orbit coupling makes to the gap is from HSE06 made self-consistent with it.", "In our tests on five halides of Tl or Pb, HSE06's gap with the coupling was 0.4 to 1.0 eV narrower than the measured one.", "Coordinates of k are in the reciprocal axes of the conventional cell."], "caution": "The crystal's structure or ground state is in some doubt; see the notes after the results.", "structure": {"cell": {"a": 7.96, "b": 3.798, "c": 8.732, "beta": 112.5}, "sites": [["Tl", "2e", 0.1862, 0.25, 0.2825], ["Hf", "2e", 0.3312, 0.25, 0.8008], ["Se", "2e", 0.6231, 0.25, 0.3869], ["Se", "2e", 0.7002, 0.25, 0.9897], ["F", "2e", 0.0668, 0.25, 0.692]], "relaxed_in": "r²SCAN+rVV10", "starting_structure": "a calculated one from the Alexandria database"}, "values": {"band_gap_eV": 1.83, "gap_type": "indirect, but nearly direct", "valence_top_at": "near k = (0.03, 0, 0.42)", "conduction_bottom_at": "zone-boundary point k = (0.5, 0, −0.5)", "least_direct_gap_eV": 1.85, "least_direct_gap_at": "near k = (0, 0, 0.43)", "band_gap_with_spin_orbit_eV": 1.75, "least_direct_gap_with_spin_orbit_eV": 1.77}, "ground_state": {"method": "r²SCAN+rVV10", "program": "dft", "energy_above_hull_meV_per_atom": 46, "band_gap_eV": 1.43, "band_gap_with_spin_orbit_eV": 1.35, "magnetic_order": "none"}, "notes_on_the_results": {"notes": ["The remaining notes are on the crystal's structure and ground state.", "The crystal's relaxation moved far from the starting structure."]}, "run_times": {"this_property": ["HSE06 single point with band energies, 2 runs (10 atoms): 9 s (18 k-points, bands at 4 k-points) and 49 s (72 k-points, bands at 7 k-points) on 16 vCPUs.", "HSE06+SOC single point with band energies (10 atoms, 18 k-points, bands at 4 k-points): 2.9 min on 16 vCPUs (Intel Xeon).", "Together these used 62 vCPU-minutes."]}}